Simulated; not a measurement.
{"formula": "Ag4CuTe3Se8", "space_group": "C2/m", "property": "orbital make-up of the electronic states", "method": {"name": "r²SCAN, with Löwdin's projections of the states", "program": "our DFT code", "known_error": "In our tests on 61 crystals, our DFT code and VASP agreed within 0.05 eV on a centre and 1 point on a share nine times in ten, but another choice of orbitals often changes a share by 10 to 60% of itself, and typically moves a centre by 0.1 eV, or by 0.3 for an early metal's d and 0.7 for a metal's p."}, "notes": ["Our DFT code projects the states on free atoms' orbitals, made orthogonal by Löwdin's method, and our own script averages over energy, so counts and shares are approximate.", "A shell's centre is the mean energy of the middle 80% of its filled states, over all its element's atoms, and its marks are the means around their 10% and 90% points. Its count includes its share of the bonds, so a formally empty shell has one too.", "Energies are from the Fermi level, and states are counted down to −12 eV, or −17 for Te 5s, Te 5p and Se 4p. A shell may have gaps between its marks, so its centre is a mean and needn't be a level. Weight in a distant band can pull a mark far out, and the centre too.", "Densities of states are of both spins, and are converged to about 5%, except beside narrow peaks and in dips. Those at the Fermi level are averaged over about 0.1 eV, so beside a steep edge they take in its tail.", "The rest of the states lies in shells that aren't named, such as most elements' outer s, or in no orbital, as between the atoms. Most metals' empty p shells aren't projected on, so their neighbours' counts and shares take in part of that weight.", "These states are calculated without spin–orbit coupling, which would split Se 4p and Te 5p."], "values": {"filled_shells": {"Ag 4d": {"electrons_per_atom": 9.8, "centre_eV": -4.15, "lower_mark_eV": -5.3, "upper_mark_eV": -2.8}, "Cu 3d": {"electrons_per_atom": 9.6, "centre_eV": -2.74, "lower_mark_eV": -4.1, "upper_mark_eV": -1.7}, "Te 5s": {"electrons_per_atom": 2.0, "centre_eV": -11.65, "lower_mark_eV": -14.7, "upper_mark_eV": -5.3}, "Te 5p": {"electrons_per_atom": 3.5, "centre_eV": -4.08, "lower_mark_eV": null, "upper_mark_eV": -0.8}, "Se 4p": {"electrons_per_atom": 4.5, "centre_eV": -3.43, "lower_mark_eV": -5.9, "upper_mark_eV": -1.0}}, "states_at_the_fermi_level_per_eV_per_atom": 0.5, "mean_states_per_eV_per_atom_in_ranges_from_the_fermi_level": {"−1.5 to 0 eV": 0.46, "−0.3 to 0 eV": 0.43, "0 to 0.3 eV": 0.46, "0 to 1.5 eV": 0.41}, "shares_at_the_fermi_level_percent": {"Se 4p": 48, "Te 5p": 28, "Cu 3d": 8, "Ag 4d": 4, "Te 5s": 1, "the rest": 10}, "states_at_the_fermi_level_per_eV_per_atom_of_its_element": {"Ag 4d": 0.084, "Cu 3d": 0.67, "Te 5s": 0.016, "Te 5p": 0.75, "Se 4p": 0.48}}, "structure": {"cell": {"a": 13.77, "b": 8.17, "c": 7.911, "beta": 123.22}, "sites": [["Ag", "2a", 0, 0, 0], ["Ag", "2b", 0, 0.5, 0], ["Ag", "4f", 0.25, 0.25, 0.5], ["Cu", "2c", 0, 0, 0.5], ["Te", "2d", 0, 0.5, 0.5], ["Te", "4e", 0.25, 0.25, 0], ["Se", "4i", 0.2587, 0, 0.2997], ["Se", "4i", 0.279, 0, 0.78], ["Se", "8j", 0.0075, 0.2045, 0.734]], "relaxed_in": "r²SCAN", "starting_structure": "a calculated one from the Alexandria database"}, "ground_state": {"method": "r²SCAN", "program": "our DFT code", "energy_above_hull_meV_per_atom": 76, "magnetic_order": "none"}, "notes_on_the_results": {"notes": ["Part of Te 5p lies far down, among the s bands, which pull its lower mark down to −8.6 eV, so that isn't given as a value.", "Within 1.5 eV of the Fermi level the density of states, per eV and atom and averaged over about 0.1 eV, is highest (0.75) at −1.40 eV. Within 1.5 eV of the Fermi level it is lowest (0.19) at +0.90 eV."]}, "run_times": {"this_property": ["Our DFT code, r²SCAN single point with density of states (16 atoms, 6×6×6 k-mesh, 10×10×10 k-mesh for the density of states): 2.9 min on 16 vCPUs (Intel Xeon)."]}}